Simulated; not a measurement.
{"formula": "Eu3Os2O10", "space_group": "C2/m", "property": "electric field gradients and quadrupole couplings", "method": {"name": "r²SCAN", "program": "dft", "known_error": "These runs use the DFT code's usual PAW data, as the ground state did."}, "notes": ["The gradients are for atoms at rest. Vzz is the tensor's principal value of largest size. A coupling is the size of eQVzz/h, for the isotope's tabulated quadrupole moment Q (Stone, IAEA, INDC(NDS)-0833, 2021). A site's number counts its element's sites in the structure's order.", "Spin–orbit coupling is left out, which can move the gradients at and beside Eu and Os. In our tests it moved some heavy elements' by next to nothing, and Bi's in Bi₂Se₃ by over half.", "We haven't compared a gradient at Os with measurement, so the known error doesn't cover it.", "The gradients are those of the magnetic state, whose order, uneven filling of the orbitals or slight distortion can give a site a gradient or an asymmetry that the structure's symmetry forbids. Where it makes a site's atoms differ, the largest is given. An NQR line leaves out the hyperfine field of that order, which would split it.", "The remaining notes are on the crystal's structure and ground state.", "r²SCAN can make the volume of a compound of divalent Eu 5% too small. It also binds trivalent Eu too weakly, by about 0.6 eV for each Eu atom beyond its usual error, in our test against measurement.", "r²SCAN can choose the wrong magnetic order in a metal."], "caution": "Some of these results are doubtful; see the notes after them.", "structure": {"cell": {"a": 7.718, "b": 7.769, "c": 6.892, "beta": 114.99}, "sites": [["Eu", "2a", 0, 0, 0], ["Eu", "4h", 0, 0.2572, 0.5], ["Os", "4i", 0.366, 0, 0.8236], ["O", "4i", 0.0946, 0, 0.7189], ["O", "4i", 0.3273, 0, 0.5261], ["O", "4i", 0.3512, 0, 0.1008], ["O", "8j", 0.1319, 0.2617, 0.2086]], "relaxed_in": "r²SCAN", "starting_structure": "a guess, made by putting other elements into another crystal's structure, and relaxing or resizing it with learned potentials"}, "values": {"sites": {"Eu1": {"Vzz_1e21_V_per_m2": null}, "Eu2": {"Vzz_1e21_V_per_m2": null}, "Os": {"Vzz_1e21_V_per_m2": 28.0, "asymmetry": 0.19, "Vzz_axis": "at 85° to its shortest bond (to O)", "isotope": "189Os", "quadrupole_coupling_size_MHz": 582, "highest_NQR_line_MHz": 293}, "O1": {"Vzz_1e21_V_per_m2": 7.3, "asymmetry": 0.56, "isotope": "17O", "quadrupole_coupling_size_MHz": 4.52, "highest_NQR_line_MHz": 1.28}, "O2": {"Vzz_1e21_V_per_m2": 7.65, "asymmetry": 0.01, "isotope": "17O", "quadrupole_coupling_size_MHz": 4.73, "highest_NQR_line_MHz": 1.42}, "O3": {"Vzz_1e21_V_per_m2": -7.19, "asymmetry": 0.23, "isotope": "17O", "quadrupole_coupling_size_MHz": 4.45, "highest_NQR_line_MHz": 1.32}, "O4": {"Vzz_1e21_V_per_m2": 4.12, "asymmetry": 0.85, "isotope": "17O", "quadrupole_coupling_size_MHz": 2.55, "highest_NQR_line_MHz": 0.691}}}, "ground_state": {"method": "r²SCAN", "program": "dft", "energy_above_hull_meV_per_atom": 12, "magnetic_order": "ferromagnetic", "kind_of_order_is_decided_in_this_method": false}, "notes_on_the_results": {"notes": ["In 10²¹ V/m², Vzz comes out as +9.61 (asymmetry 0.61) at Eu1 and −16.7 (asymmetry 0.04) at Eu2. That isn't given as a value, since the f shell isn't half full, and this calculation can't be relied on for which of its orbitals are filled.", "By Löwdin's projections in the DFT code, Os's d orbitals hold 5.69 electrons, and dxy + dx²−y² − (dxz + dyz)/2 − dz² is +0.21, with z along the axis of Vzz. These counts move charge from anions to cations, so they compare only between sites with like neighbours, and to about 0.03 electron. A positive imbalance makes Vzz more positive, but uneven p orbitals, which aren't counted, often outweigh it.", "At O1, O2, O3 and O4, a coarser mesh of k-points may change the gradient by up to a quarter, or by 0.04 × 10²¹ V/m² where it is small.", "Where the asymmetry is near 1, Vzz's sign and axis say little.", "The remaining notes are on the crystal's structure and ground state.", "Its Eu has a moment of about 6 μB, which marks it as trivalent, or nearly so. The real trivalent ion has no moment in its ground state, since its orbital moment, which is left out here, cancels its spin. r²SCAN also puts its one empty majority-spin 4f level at or just above the Fermi level, which closes any real gap or makes it far too narrow.", "The magnetic order is undecided, since the lowest states are too close to rank with confidence.", "r²SCAN puts europium's filled 4f states too high, which often closes a gap, and then makes its magnetic order unreliable. In that functional the crystal's electrons nearly fill whole bands, so the real one may well be a semiconductor."]}, "run_times": {"this_property": ["r²SCAN single point with electric field gradients (15 atoms, 1,024 k-points, spin-polarised): 2.6 min on 16 vCPUs (Intel Xeon).", "r²SCAN single point with electric field gradients on a coarser k-mesh as a check (15 atoms, 484 k-points, spin-polarised): 58 s on 16 vCPUs (Intel Xeon).", "r²SCAN single point (15 atoms, 484 k-points, spin-polarised): 4.5 min on 16 vCPUs (Intel Xeon).", "Together these used 2.2 vCPU-hours."]}}